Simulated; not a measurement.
{"formula": "Cs3SmP2S8", "space_group": "P2_1/c", "property": "Bader charges", "method": {"name": "r²SCAN+rVV10, with Bader's analysis of the density", "program": "our DFT code", "known_error": "In our tests on ten compounds of lanthanides with 4f in the core, our DFT code's charge on the lanthanide was 0.03 to 0.08 e higher than VASP's, and no other element's differed by more."}, "notes": ["Sites are numbered by element in the order of the structure's list, and are given only where an element's atoms differ by 0.05 e or more.", "A Bader charge is not an oxidation state: in a salt it's usually smaller, and in an alloy it also counts how the atoms share the space.", "Our own script averages the atoms' charges, and gives any maximum of the density on a bond between two like atoms of a non-metal or metalloid to those atoms.", "The remaining notes are on the crystal's structure and ground state.", "Sm is calculated as trivalent, with its 4f electrons held in the core, so their moment and levels are left out. Its PAW file is pslibrary's, regenerated with an added f projector that was set by agreement with VASP.", "Sm's empty 4f level may really lie below the conduction band, and narrow the gap.", "The gap in r²SCAN+rVV10 is usually too narrow, unless a real 4f level lies inside it."], "structure": {"cell": {"a": 15.267, "b": 6.894, "c": 19.723, "beta": 130.1}, "sites": [["Cs", "4e", 0.055, 0.2455, 0.1047], ["Cs", "4e", 0.1573, 0.2391, 0.3786], ["Cs", "4e", 0.4207, 0.7457, 0.5242], ["Sm", "4e", 0.3508, 0.7329, 0.7278], ["P", "4e", 0.1894, 0.7421, 0.2741], ["P", "4e", 0.3448, 0.2266, 0.1265], ["S", "4e", 0.0875, 0.7469, 0.1389], ["S", "4e", 0.1128, 0.736, 0.327], ["S", "4e", 0.2383, 0.5089, 0.5684], ["S", "4e", 0.2493, 0.0279, 0.5906], ["S", "4e", 0.2897, 0.5126, 0.8138], ["S", "4e", 0.2943, 0.5063, 0.3116], ["S", "4e", 0.4437, 0.2503, 0.5908], ["S", "4e", 0.4557, 0.1675, 0.2601]], "relaxed_in": "r²SCAN+rVV10", "starting_structure": "a calculated one from the Materials Project"}, "values": {"mean_charges_e": {"Cs": 0.83, "Sm": 1.97, "P": 1.62, "S": -0.96}, "charges_of_unlike_sites_e": {"S1": -0.98, "S2": -1.02, "S3": -0.95, "S4": -0.94, "S5": -0.95, "S6": -0.95, "S7": -0.95, "S8": -0.96}, "mean_basin_volumes_Å3": {"Cs": 36.9, "Sm": 17.8, "P": 9.9, "S": 31.1}}, "ground_state": {"method": "r²SCAN+rVV10", "program": "our DFT code", "energy_above_hull_meV_per_atom": 0, "magnetic_order_without_4f_moments": "none"}, "run_times": {"this_property": ["Our DFT code, r²SCAN+rVV10 single point with Bader charges (56 atoms, 30 k-points): 68 s on 16 vCPUs (AMD EPYC)."]}}